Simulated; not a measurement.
{"fragment": "CH3C(CH)CHC(CH3)CH2O", "formula": "C7H10O", "face": "Ru(10-11)", "about": "Part of a network of reactions for the thermal atomic layer deposition of Ru on itself. The slab was cut from the crystal at rev-vdW-DF2's lattice (a = 2.711, c = 4.276 Å), and is 6.5 Å thick, with its lowest 50% of atoms held. In rev-vdW-DF2 its surface energy is 10% above that of the lowest face that was tried, (0001). In rev-vdW-DF2's tests of this slab with Cl, CO and an adatom, a finer k-mesh than the energies' moved an energy of adsorption by up to 0.02 eV (1.0%), a wider cell (where the site was the same) by 0.008 eV (0.4%), and more held layers by 0.09 eV (4.8%), where the percentages are of those energies' mean size.", "method": "Plane-wave PAW DFT. rev-vdW-DF2 made the structures and vibrations, from starts that learned potentials proposed, and r²SCAN+rVV10, optB88-vdW and RPBE are single points on those structures. optB88-vdW is close kin to rev-vdW-DF2, so their agreement shows little, and RPBE has no dispersion, so it binds large fragments too weakly. A star marks what is adsorbed. Each fragment is alone in its cell on a clean face, where a film that grows is crowded and rough. Energies are electronic, with no zero-point energy unless they say so. The slab is Ru56, with its lowest 28 atoms held, in a cell of 0.93 nm² by 25 Å, with a dipole correction. Its k-mesh is 2×2 shifted for structures and 3×3 for energies, which are extrapolated from a Gaussian smearing of 0.2 eV. Each energy had a search for lower electronic states. rev-vdW-DF2's also tested for a magnet, and the other methods have spin only where it found one. Free molecules and solids were relaxed in rev-vdW-DF2 too, in cells and meshes of their own, and each method has one cutoff for them and the slab. Atoms count as bonded within 1.22 times the sum of their covalent radii plus 0.1 Å, and hollows of different stacking aren't told apart. Wavenumbers are with the slab held still, so by the reduced mass the stretch of a bond to one of its atoms is too low, by up to about half where that atom is much the lighter.", "search": "The learned potential PET-MAD relaxed 112 starts, which were made by docking it at random sites. It then tried 96 changes to the lowest. Another learned potential relaxed 144 more starts. DFT relaxed 5 of the proposed structures.", "known_errors": ["Against 9 binding energies of H, O and small molecules on Ru, Rh and Ir, derived from measurements, the mean absolute error was 0.33 eV (29% of the mean size) in rev-vdW-DF2, 0.49 (43%) in r²SCAN+rVV10, 0.33 (29%) in optB88-vdW and 0.29 (25%) in RPBE. In rev-vdW-DF2, all of them were too strong. RPBE's error is mostly that of NH₃ and two alkanes, which it binds too weakly or not at all. In rev-vdW-DF2, 7 differences between them of over 0.2 eV (0.61 on average) were 25% off, and 100% had the right sign. So rev-vdW-DF2 missed our pass mark (0.2 eV and 25%, with differences under 50% off and 85% right in sign). Trends between faces are barely tested. No measured case had a halogen, a precursor or a large ligand, or was on Mo or a compound.", "A random 75 early fragments were searched again, about three times as hard and from another seed. In rev-vdW-DF2 that found a state over 0.1 eV lower (3% of a mean formation energy) in 6 of them, by at most 0.8 eV. The larger ones among them had had about 50 to 65 starts on PET-MAD, where later ones have 112."], "first_starts_that_became_something_else_on_PET-MAD": {"CH3C(CH)CHC(CH3)CHO* + H*": 12, "CH3C(CH)CHC(CH3)CO* + 2 H*": 4, "cyclo[C(CH3)(CHC(CH)(CH3))CH2O]*": 3, "cyclo[C(CH3)CH2OCHC(CH3)CH]*": 2, "others": 7}, "formation_energy_eV": {"reaction": "7 CH4(g) + H2O(g) → CH3C(CH)CHC(CH3)CH2O* + 10 H2(g)", "rev-vdW-DF2": 4.31, "r²SCAN+rVV10": 4.75, "optB88-vdW": 4.39, "RPBE": 7.55, "range": "3.24 eV, 62% of their mean size (0.44 eV without RPBE)", "signs": "agree"}, "in_rev-vdW-DF2": {"bonded": "C to 3 Ru; C to 1 Ru (×3); O to 2 Ru", "bonds_to_the_slab_Å": {"C1–Ru(s)": [2.05, 2.17, 2.25], "C3–Ru(s)": [2.17], "C8–Ru(s)": [2.31], "C10–Ru(s)": [2.2], "O18–Ru(s)": [2.07, 2.08]}, "own_bonds_Å": {"C1–H2": 1.15, "C1–C3": 1.44, "C3–C4": 1.51, "C3–C8": 1.47, "C8–C10": 1.45, "C10–C11": 1.52, "C10–C15": 1.52, "C15–O18": 1.45}, "bader_charge_e": -1.1, "bader_charges_e": {"C1": -0.41, "C3": -0.07, "C4": 0.03, "C8": -0.14, "C10": -0.1, "C11": 0.02, "C15": 0.46, "O18": -0.98}, "work_function_eV": {"clean": 5.2, "with_it": 4.13}, "d_band_centre_of_the_bonded_atoms_when_clean_eV": -1.38, "largest_move_of_a_slab_atom_Å": 0.16, "wavenumbers_cm-1": "93 115 127 180 194 202 239 262 280 289 340 367 379 380 411 481 517 576 615 736 777 857 891 900 919 950 992 1006 1014 1077 1113 1184 1221 1253 1299 1314 1339 1349 1366 1406 1413 1419 1426 1428 2441 2868 2882 2885 2909 2928 2944 2979 2992 3017", "poses_and_their_eV_above_it_on_the_structures_mesh": [["C to 3 Ru; C to 1 Ru (×3); O to 2 Ru", 0.0], ["C to 3 Ru; H to 1 Ru; C to 1 Ru (×3); O to 2 Ru", 0.04], ["C to 3 Ru; C to 1 Ru (×3); O to 2 Ru", 0.07], ["C to 2 Ru; C to 1 Ru (×3); O to 2 Ru", 0.13], ["C to 3 Ru; C to 1 Ru (×3); O to 2 Ru", 0.16]], "structure_Å": "C1 0.00 0.00 1.40; H2 0.39 -0.97 1.89; C3 0.44 1.18 2.09; C4 1.49 1.11 3.17; H5 2.14 0.23 3.03; H6 1.01 1.04 4.17; H7 2.12 2.01 3.16; C8 -0.29 2.45 1.96; H9 0.30 3.32 2.31; C10 -1.72 2.66 2.02; C11 -2.14 3.98 2.66; H12 -1.53 4.82 2.29; H13 -2.01 3.92 3.76; H14 -3.20 4.21 2.46; C15 -2.61 1.50 2.45; H16 -2.06 0.55 2.50; H17 -3.04 1.72 3.45; O18 -3.75 1.32 1.58; Ru(s) -1.20 -0.06 -0.27; Ru(s) 1.07 1.30 0.02; Ru(s) 1.01 -1.47 0.03; Ru(s) -1.25 2.69 -0.13; Ru(s) -3.94 2.71 0.04; Ru(s) -3.89 -0.10 0.06"}, "run_times": ["a search for a fragment's poses with the learned potential PET-MAD (74 atoms): 418 s on 16 vCPUs (AMD EPYC).", "relaxations with a learned potential, and not DFT (74 atoms): 30 s on one shared H100.", "rev-vdW-DF2 relaxation of a slab, 6 runs (56 to 74 atoms): 27 to 201 s each on 16 vCPUs (AMD EPYC, Intel Xeon).", "rev-vdW-DF2 single point on a slab, with a search for lower electronic states, 3 runs (56 to 74 atoms): 19 to 969 s each on 16 vCPUs (AMD EPYC, Intel Xeon).", "r²SCAN+rVV10 single point on a slab, with a search for lower electronic states, 2 runs (56 to 74 atoms): 107 to 215 s each on 16 vCPUs (AMD EPYC, Intel Xeon).", "optB88-vdW single point on a slab, with a search for lower electronic states, 2 runs (56 to 74 atoms): 68 to 177 s each on 16 vCPUs (Intel Xeon).", "RPBE single point on a slab, with a search for lower electronic states, 2 runs (56 to 74 atoms): 29 to 146 s each on 16 vCPUs (AMD EPYC, Intel Xeon).", "rev-vdW-DF2 force constants of an adsorbate by finite differences in the DFT code, 3 runs (74 atoms): 424 to 1,130 s each on 16 vCPUs (AMD EPYC, Intel Xeon)."]}